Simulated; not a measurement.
{"formula": "Zn9Ga2Al", "space_group": "P4/mmm", "property": "vacancy", "of": {"defect": "Al vacancy", "charge": 0}, "method": {"name": "r²SCAN supercell, relaxed in a fixed cell", "program": "dft", "known_error": "In 25 pure metals the vacancy's energy was 0.3 eV from the measured one on average and up to 1.1 eV off; no alloy or metallic compound was checked, and of magnetic compounds only two oxides, whose O vacancies were 0.3 and 0.9 eV too high."}, "notes": ["It is in a supercell of 96 atoms that repeats every 11.0 Å.", "Its cell was run without spin, so no moment was looked for."], "caution": "Some of these results are doubtful; see the notes after them.", "values": {"formation_energy_with_its_atom_put_in_its_element_eV": 0.46, "the_same_with_no_atom_moved_eV": 0.53, "element_as": "fcc Al (space group Fm-3m)", "change_of_net_moment_muB": null}, "structure": {"cell": {"a": 3.906, "c": 11.787}, "sites": [["Zn", "1a", 0, 0, 0], ["Zn", "2e", 0, 0.5, 0.5], ["Zn", "2g", 0, 0, 0.3334], ["Zn", "4i", 0, 0.5, 0.1645], ["Ga", "2h", 0.5, 0.5, 0.3317], ["Al", "1c", 0.5, 0.5, 0]], "relaxed_in": "r²SCAN", "starting_structure": "a calculated one from the Alexandria database"}, "ground_state": {"method": "r²SCAN", "program": "dft", "energy_above_hull_meV_per_atom": 56, "magnetic_order": "none"}, "notes_on_the_results": {"notes": ["Relaxing moves the nearest atoms: 12 Zn by 0.05 Å inwards on average.", "A learned potential (PET-OMat) gave DFT its first guess, and found no other low minimum by pushing the atoms around this vacancy.", "The crystal lies above a mixture that has elemental Al, so Al's chemical potential in it may be above the element's, which would raise the energy by as much."]}, "run_times": {"this_property": ["The learned potential PET-OMat, relaxations of a supercell with a vacancy (95 atoms, 1 defect position): 38 s on 16 vCPUs (AMD EPYC).", "r²SCAN relaxation in a fixed cell, 2 runs (3×3×3 k-mesh): 5.4 min (96 atoms, 4 steps) and 6.7 min (95 atoms, 3 steps) on 16 vCPUs.", "r²SCAN single point, 2 runs (12 atoms): 19 s (216 k-points) and 50 s (768 k-points) on 4 vCPUs (AMD EPYC).", "r²SCAN single point, 2 runs (95 atoms): 58 s (3×3×3 k-mesh) and 7.0 min (96 k-points) on 16 vCPUs (AMD EPYC).", "Together these used 5.6 vCPU-hours.", "Its runs, timed or not, include those on the perfect crystal, but not any shared ones behind its element's energy."]}}